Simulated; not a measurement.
{"formula": "Ti4IrAg", "space_group": "P4/mmm", "property": "electric field gradients and quadrupole couplings", "method": {"name": "r²SCAN", "program": "dft", "known_error": "These runs use's own PAW data, which differ from the ground state's."}, "notes": ["The gradients are for atoms at rest. Vzz is the tensor's principal value of largest size. A coupling is the size of eQVzz/h, for the isotope's tabulated quadrupole moment Q (Stone, IAEA, INDC(NDS)-0833, 2021). A site's number counts its element's sites in the structure's order.", "Spin–orbit coupling is left out, which can move the gradients at and beside Ir. In our tests it moved some heavy elements' by next to nothing, and Bi's in Bi₂Se₃ by over half."], "caution": "Some of these results are doubtful; see the notes after them.", "values": {"sites": {"Ti1": {"Vzz_1e21_V_per_m2": 2.22, "asymmetry": 0.0, "isotope": "49Ti", "quadrupole_coupling_size_MHz": 13.2, "highest_NQR_line_MHz": 2.84}, "Ti2": {"Vzz_1e21_V_per_m2": -0.04}, "Ir": {"Vzz_1e21_V_per_m2": -6.62, "asymmetry": 0.0, "Vzz_axis": "along c", "isotope": "191Ir", "quadrupole_coupling_size_MHz": 131, "highest_NQR_line_MHz": 65.3}, "Ag": {"Vzz_1e21_V_per_m2": -6.28, "asymmetry": 0.0}}}, "structure": {"cell": {"a": 3.016, "c": 10.746}, "sites": [["Ti", "2g", 0, 0, 0.3178], ["Ti", "2h", 0.5, 0.5, 0.1507], ["Ir", "1a", 0, 0, 0], ["Ag", "1d", 0.5, 0.5, 0.5]], "relaxed_in": "r²SCAN", "starting_structure": "a calculated one from the Open Quantum Materials Database"}, "ground_state": {"method": "r²SCAN", "program": "dft", "energy_above_hull_meV_per_atom": 30, "magnetic_order": "none"}, "notes_on_the_results": {"notes": ["By Löwdin's projections in the DFT code, Ir's d orbitals hold 8.00 electrons, and dxy + dx²−y² − (dxz + dyz)/2 − dz² is +0.04, with z along the axis of Vzz. These counts move charge from anions to cations, so they compare only between sites with like neighbours, and to about 0.03 electron. A positive imbalance makes Vzz more positive, but uneven p orbitals, which aren't counted, often outweigh it.", "The gradient at Ir is less sure than the known error says.", "At Ti1, Ti2 and Ag, a coarser mesh of k-points may change the gradient by up to a quarter, or by 0.04 × 10²¹ V/m² where it is small.", "At Ti2 the asymmetry comes out as 0.00, and 49Ti's coupling and highest NQR line as 0.212 and 0.045 MHz. Only Vzz is given as a value, and it shows only that the gradient is near zero, since in a metal so small a one may be mostly the k-mesh's noise."]}, "run_times": {"this_property": ["r²SCAN single point with electric field gradients (6 atoms, 3,920 k-points): 87 s on 4 vCPUs (Intel Xeon).", "r²SCAN single point with electric field gradients on a coarser k-mesh as a check (6 atoms, 1,800 k-points): 18 s on 4 vCPUs (Intel Xeon).", "r²SCAN single point (6 atoms, 864 k-points): 14 s on 4 vCPUs (AMD EPYC).", "Together these used 7.9 vCPU-minutes."]}}